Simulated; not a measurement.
{"material": "NaTaO₃/Na₀.₅Ag₀.₅NbO₃ on SrTiO₃(001)", "family": "junctions of perovskite oxides", "design": {"substrate": "SrTiO3", "face": "001", "first": "NaTaO3", "second": "Na0.5Ag0.5NbO3"}, "junction": "NaTaO₃/Na₀.₅Ag₀.₅NbO₃ on SrTiO₃(001)", "structure": "perovskite", "substrate": "SrTiO₃", "face": "(001)", "method": {"program": "dft", "version": "0.2.0 for most permittivities and relaxations of superlattices", "settings": "PAW at 520 eV. Each layer is relaxed in r²SCAN as a strained bulk crystal. Its band edges are those of a dielectric-dependent hybrid, which is PBE0 with its share of exact exchange set once to the inverse of the layer's electronic permittivity in r²SCAN. r²SCAN adds the shifts from a finer k-mesh and from spin–orbit coupling. The potentials at the atoms of an r²SCAN superlattice line up the two layers, whose middles are held while the interfaces relax, and the barriers are the mean of its two interfaces'."}, "check_against_measurements": {"summary": "The barrier for holes was compared with five measured junctions (Schafranek et al., 2011; Treske et al., 2015; Baniecki et al., 2017; Kim et al., 2019; Hoffmann et al., 2026), which are too few for a verdict. Two of the five are photoemission values that their authors think 0.3 and 0.4 eV too small, and two more junctions were left out since laboratories disagree. Its mean error was 0.58 eV in a value, more than the measured values' mean size of 0.34 eV, and 0.43 eV in a change between two junctions, which beats predicting no change (0.73 eV) only through one of the five. Two barriers calculated as 1.1 eV were measured as 0.16 and 0.30 eV, and one calculated as −0.54 eV as 0.15 eV. HSE06, which hadn't been chosen beforehand, did better on the same five, with 0.37 eV in a value and 0.16 eV in a change. The barrier for electrons did worse than predicting no change, with a mean error of 1.2 eV on six junctions, whose values were derived from valence offsets and gaps, or from tunnelling fits that their authors call underestimates (Kim et al., 2017 and 2019; Cho et al., 2021). Alloys and the gaps are unchecked.", "properties": {"barrier for holes": {"bar": "missed, with too few cases, an error in a change of 0.43 eV, against a bar of 0.35 and 0.73 for predicting no change, and an error in a value of 0.58 eV, against a bar of 0.17", "least_change_taken_as_resolved": "0.75 eV"}}, "failed": {"barrier for electrons": "an error in a change of 0.83 eV, against a bar of 0.13 and 0.27 for predicting no change"}}, "warnings": "An alloy is one small ordered cell, the interfaces are undoped, and the atoms don't vibrate. Whether a layer could be grown, or would relax its strain, separate or take another structure, is untested. Each bulk layer keeps a centre of inversion, so a ferroelectric is calculated unpolarised. The superlattice's free planes can polarise. In five junctions with a titanate, barring their moves in the plane changed the r²SCAN line-up by up to 0.05 eV. Relaxed in the DFT code's r²SCAN, eleven alloys' lattice constants lay from 0.1% below to 0.8% above the interpolated ones, so an alloy's strains can be out by that much. Two B cations in equal amounts are in rock-salt order, whose gap may be far from a random alloy's. The layers share an AO plane at one interface and a BO₂ plane at the other, and the barriers are the mean of the two. Those planes leave no charge even where the cations' valences differ, so any electron gas is left out.", "definitions": "The barrier for electrons is the second layer's conduction edge less the first's, and that for holes is the first's valence edge less the second's. Of the four methods, the last is the result, and the only one that the check against measurements speaks of. The substrate only sets the lattice in the plane. Strain is positive under tension, against a lattice that in an alloy is interpolated linearly between calculated ones.", "barriers_from_the_first_layer_into_the_second_eV": {"r²SCAN": {"electrons": -0.832, "holes": -0.695}, "HSE06": {"electrons": -0.918, "holes": -0.585}, "dielectric-dependent hybrid": {"electrons": -1.043, "holes": -0.932}, "that hybrid with spin–orbit coupling": {"electrons": -0.937, "holes": -1.028}}, "calculated_alignment": "straddling (type I)", "layers": [{"material": "NaTaO₃", "is_an_ordered_model_of_an_alloy": false, "strains_along_the_cell_vectors_in_the_plane_percent": [0.62, 0.62], "principal_strains_in_the_plane_percent": [0.62, 0.62], "strain_along_the_growth_percent": -0.06, "mean_bonds_A": {"Ta–O": 1.984}, "mean_B_O_B_angles_degrees": {"in the plane": 158.7, "across the plane": 157.6}, "electronic_permittivity_r2scan": 4.75, "share_of_exact_exchange": 0.211, "orbitals_of_the_edges_r2scan": {"valence": {"O 2p": 0.993}, "conduction": {"O 2p": 0.014, "Ta 5d": 0.986}}, "gap_eV": {"r²SCAN": 3.165, "HSE06": 4.148, "dielectric-dependent hybrid": 4.553, "that hybrid with spin–orbit coupling": 4.452}, "structure_before_relaxing_A": {"symbols": ["O", "O", "O", "O", "O", "O", "O", "O", "O", "O", "O", "O", "Ta", "Ta", "Ta", "Ta", "Na", "Na", "Na", "Na"], "cell": [[5.524, 0.0, 0.0], [0.0, 5.524, 0.0], [0.0, 0.0, 7.736289]], "positions": [[1.2429, 1.5191, -0.193383], [4.0049, 1.2429, 0.193383], [1.5191, 4.2811, -0.193383], [4.2811, 4.0049, 0.193383], [0.276234, 0.0, 1.934072], [2.485766, 2.762, 1.934072], [1.2429, 1.5191, 4.061527], [4.0049, 1.2429, 3.674761], [1.5191, 4.2811, 4.061527], [4.2811, 4.0049, 3.674761], [-0.276234, 0.0, 5.802216], [3.038234, 2.762, 5.802216], [0.0, 0.0, 0.0], [2.762, 2.762, 0.0], [0.0, 0.0, 3.868144], [2.762, 2.762, 3.868144], [2.762, 0.0, 1.934072], [0.0, 2.762, 1.934072], [2.762, 0.0, 5.802216], [0.0, 2.762, 5.802216]]}, "structure_after_relaxing_A": {"symbols": ["O", "O", "O", "O", "O", "O", "O", "O", "O", "O", "O", "O", "Ta", "Ta", "Ta", "Ta", "Na", "Na", "Na", "Na"], "cell": [[5.524, 0.0, 0.0], [0.0, 5.524, 0.0], [0.0, 0.0, 7.760217]], "positions": [[1.204579, 1.555827, 7.489258], [3.966579, 1.206173, 0.270959], [1.557421, 4.317827, 7.489258], [4.319421, 3.968173, 0.270959], [0.378922, 0.065236, 1.940054], [2.383078, 2.827236, 1.940054], [1.204579, 1.555827, 4.151068], [3.966579, 1.206173, 3.609149], [1.557421, 4.317827, 4.151068], [4.319421, 3.968173, 3.609149], [5.145078, -0.065236, 5.820163], [3.140922, 2.696764, 5.820163], [0.0, 0.0, 0.0], [2.762, 2.762, 0.0], [0.0, 0.0, 3.880108], [2.762, 2.762, 3.880108], [2.784828, -0.115817, 1.940054], [-0.022828, 2.646183, 1.940054], [2.739172, 0.115817, 5.820163], [0.022828, 2.877817, 5.820163]]}}, {"material": "Na₀.₅Ag₀.₅NbO₃", "is_an_ordered_model_of_an_alloy": true, "strains_along_the_cell_vectors_in_the_plane_percent": [0.02, 0.02], "principal_strains_in_the_plane_percent": [0.02, 0.02], "strain_along_the_growth_percent": 0.39, "mean_bonds_A": {"Nb–O": 1.989}, "mean_B_O_B_angles_degrees": {"in the plane": 158.3, "across the plane": 160.6}, "electronic_permittivity_r2scan": 6.39, "share_of_exact_exchange": 0.157, "orbitals_of_the_edges_r2scan": {"valence": {"O 2p": 0.421, "Ag 4d": 0.577}, "conduction": {"Nb 4d": 0.999}}, "gap_eV": {"r²SCAN": 1.638, "HSE06": 2.645, "dielectric-dependent hybrid": 2.578, "that hybrid with spin–orbit coupling": 2.487}, "structure_before_relaxing_A": {"symbols": ["O", "O", "O", "O", "O", "O", "O", "O", "O", "O", "O", "O", "Nb", "Nb", "Nb", "Nb", "Na", "Ag", "Na", "Ag"], "cell": [[5.524, 0.0, 0.0], [0.0, 5.524, 0.0], [0.0, 0.0, 7.810152]], "positions": [[1.2429, 1.5191, -0.195246], [4.0049, 1.2429, 0.195246], [1.5191, 4.2811, -0.195246], [4.2811, 4.0049, 0.195246], [0.276211, 0.0, 1.952538], [2.485789, 2.762, 1.952538], [1.2429, 1.5191, 4.100322], [4.0049, 1.2429, 3.709829], [1.5191, 4.2811, 4.100322], [4.2811, 4.0049, 3.709829], [-0.276211, 0.0, 5.857614], [3.038211, 2.762, 5.857614], [0.0, 0.0, 0.0], [2.762, 2.762, 0.0], [0.0, 0.0, 3.905076], [2.762, 2.762, 3.905076], [2.762, 0.0, 1.952538], [0.0, 2.762, 1.952538], [2.762, 0.0, 5.857614], [0.0, 2.762, 5.857614]]}, "structure_after_relaxing_A": {"symbols": ["O", "O", "O", "O", "O", "O", "O", "O", "O", "O", "O", "O", "Nb", "Nb", "Nb", "Nb", "Na", "Ag", "Na", "Ag"], "cell": [[5.524, 0.0, 0.0], [0.0, 5.524, 0.0], [0.0, 0.0, 7.841228]], "positions": [[1.200118, 1.561859, 7.505233], [3.911025, 1.149059, 0.002212], [1.612975, 4.374941, 7.839017], [4.323882, 3.962141, 0.335995], [0.205669, 0.265751, 1.960307], [2.493783, 2.560251, 1.960307], [1.200118, 1.561859, 4.256609], [3.911025, 1.149059, 3.918402], [1.612975, 4.374941, 3.922826], [4.323882, 3.962141, 3.584619], [5.318331, -0.265751, 5.880921], [3.030217, 2.963749, 5.880921], [0.0, 0.0, -0.0], [2.762, 2.762, -0.0], [0.0, 0.0, 3.920614], [2.762, 2.762, 3.920614], [2.78318, -0.02218, 1.960307], [0.037317, 2.723422, 1.960307], [2.74082, 0.02218, 5.880921], [-0.037317, 2.800578, 5.880921]]}}], "superlattice": {"thicknesses_A": {"Na₀.₅Ag₀.₅NbO₃": 21.6, "NaTaO₃": 25.2}, "atoms_held": [1, 3, 6, 8, 11, 14, 17, 20, 23, 26, 29, 31, 34, 36, 39, 42, 45, 48, 51, 53, 56, 59, 63, 66, 70, 73, 76, 79, 82, 85, 89, 92, 95, 98, 102, 105, 108, 111, 115, 118], "structure_before_relaxing_A": {"symbols": ["O", "O", "O", "O", "O", "O", "O", "O", "O", "O", "O", "O", "O", "O", "O", "O", "O", "O", "O", "O", "O", "O", "O", "O", "O", "O", "O", "O", "O", "O", "O", "O", "O", "Nb", "Nb", "Nb", "Nb", "Nb", "Nb", "Nb", "Nb", "Nb", "Nb", "Nb", "Na", "Na", "Na", "Ag", "Ag", "Ag", "Na", "Na", "Ag", "Ag", "Ag", "O", "O", "O", "O", "O", "O", "O", "O", "O", "O", "O", "O", "O", "O", "O", "O", "O", "O", "O", "O", "O", "O", "O", "O", "O", "O", "O", "O", "O", "O", "O", "O", "O", "O", "O", "O", "O", "O", "O", "Ta", "Ta", "Ta", "Ta", "Ta", "Ta", "Ta", "Ta", "Ta", "Ta", "Ta", "Ta", "Ta", "Na", "Na", "Na", "Na", "Na", "Na", "Na", "Na", "Na", "Na", "Na", "Na", "Na"], "cell": [[5.524, 0.0, 0.0], [0.0, 5.524, 0.0], [0.0, 0.0, 46.784082]], "positions": [[1.200118, 1.561859, 46.448087], [1.200118, 1.561859, 7.505233], [1.200118, 1.561859, 15.346461], [3.911025, 1.149059, 7.84344], [3.911025, 1.149059, 15.684668], [1.612975, 4.374941, 46.781871], [1.612975, 4.374941, 7.839017], [1.612975, 4.374941, 15.680245], [4.323882, 3.962141, 8.177223], [4.323882, 3.962141, 16.018451], [0.205669, 0.265751, 1.960307], [0.205669, 0.265751, 9.801535], [0.205669, 0.265751, 17.642763], [2.493783, 2.560251, 1.960307], [2.493783, 2.560251, 9.801535], [2.493783, 2.560251, 17.642763], [1.200118, 1.561859, 4.256609], [1.200118, 1.561859, 12.097837], [1.200118, 1.561859, 19.939065], [3.911025, 1.149059, 3.918402], [3.911025, 1.149059, 11.75963], [3.911025, 1.149059, 19.600858], [1.612975, 4.374941, 3.922826], [1.612975, 4.374941, 11.764054], [1.612975, 4.374941, 19.605282], [4.323882, 3.962141, 3.584619], [4.323882, 3.962141, 11.425847], [4.323882, 3.962141, 19.267075], [5.318331, 5.258249, 5.880921], [5.318331, 5.258249, 13.722149], [3.030217, 2.963749, 5.880921], [3.030217, 2.963749, 13.722149], [3.030217, 2.963749, 21.563377], [0.0, 0.0, -0.0], [0.0, 0.0, 7.841228], [0.0, 0.0, 15.682456], [2.762, 2.762, 7.841228], [2.762, 2.762, 15.682456], [0.0, 0.0, 3.920614], [0.0, 0.0, 11.761842], [0.0, 0.0, 19.60307], [2.762, 2.762, 3.920614], [2.762, 2.762, 11.761842], [2.762, 2.762, 19.60307], [2.78318, 5.50182, 1.960307], [2.78318, 5.50182, 9.801535], [2.78318, 5.50182, 17.642763], [0.037317, 2.723422, 1.960307], [0.037317, 2.723422, 9.801535], [0.037317, 2.723422, 17.642763], [2.74082, 0.02218, 5.880921], [2.74082, 0.02218, 13.722149], [5.486683, 2.800578, 5.880921], [5.486683, 2.800578, 13.722149], [5.486683, 2.800578, 21.563377], [1.204579, 1.555827, 23.232472], [1.204579, 1.555827, 30.992689], [1.204579, 1.555827, 38.752906], [3.966579, 1.206173, 23.77439], [3.966579, 1.206173, 31.534607], [3.966579, 1.206173, 39.294824], [3.966579, 1.206173, 0.270959], [1.557421, 4.317827, 23.232472], [1.557421, 4.317827, 30.992689], [1.557421, 4.317827, 38.752906], [4.319421, 3.968173, 23.77439], [4.319421, 3.968173, 31.534607], [4.319421, 3.968173, 39.294824], [4.319421, 3.968173, 0.270959], [0.378922, 0.065236, 25.443485], [0.378922, 0.065236, 33.203702], [0.378922, 0.065236, 40.963919], [2.383078, 2.827236, 25.443485], [2.383078, 2.827236, 33.203702], [2.383078, 2.827236, 40.963919], [1.204579, 1.555827, 27.654499], [1.204579, 1.555827, 35.414716], [1.204579, 1.555827, 43.174933], [3.966579, 1.206173, 27.11258], [3.966579, 1.206173, 34.872797], [3.966579, 1.206173, 42.633014], [1.557421, 4.317827, 27.654499], [1.557421, 4.317827, 35.414716], [1.557421, 4.317827, 43.174933], [4.319421, 3.968173, 27.11258], [4.319421, 3.968173, 34.872797], [4.319421, 3.968173, 42.633014], [5.145078, 5.458764, 21.563377], [5.145078, 5.458764, 29.323594], [5.145078, 5.458764, 37.083811], [5.145078, 5.458764, 44.844028], [3.140922, 2.696764, 29.323594], [3.140922, 2.696764, 37.083811], [3.140922, 2.696764, 44.844028], [0.0, 0.0, 23.503431], [0.0, 0.0, 31.263648], [0.0, 0.0, 39.023865], [2.762, 2.762, 23.503431], [2.762, 2.762, 31.263648], [2.762, 2.762, 39.023865], [2.762, 2.762, 0.0], [0.0, 0.0, 27.383539], [0.0, 0.0, 35.143756], [0.0, 0.0, 42.903973], [2.762, 2.762, 27.383539], [2.762, 2.762, 35.143756], [2.762, 2.762, 42.903973], [2.784828, 5.408183, 25.443485], [2.784828, 5.408183, 33.203702], [2.784828, 5.408183, 40.963919], [5.501172, 2.646183, 25.443485], [5.501172, 2.646183, 33.203702], [5.501172, 2.646183, 40.963919], [2.739172, 0.115817, 21.563377], [2.739172, 0.115817, 29.323594], [2.739172, 0.115817, 37.083811], [2.739172, 0.115817, 44.844028], [0.022828, 2.877817, 29.323594], [0.022828, 2.877817, 37.083811], [0.022828, 2.877817, 44.844028]]}, "structure_after_relaxing_A": {"symbols": ["O", "O", "O", "O", "O", "O", "O", "O", "O", "O", "O", "O", "O", "O", "O", "O", "O", "O", "O", "O", "O", "O", "O", "O", "O", "O", "O", "O", "O", "O", "O", "O", "O", "Nb", "Nb", "Nb", "Nb", "Nb", "Nb", "Nb", "Nb", "Nb", "Nb", "Nb", "Na", "Na", "Na", "Ag", "Ag", "Ag", "Na", "Na", "Ag", "Ag", "Ag", "O", "O", "O", "O", "O", "O", "O", "O", "O", "O", "O", "O", "O", "O", "O", "O", "O", "O", "O", "O", "O", "O", "O", "O", "O", "O", "O", "O", "O", "O", "O", "O", "O", "O", "O", "O", "O", "O", "O", "Ta", "Ta", "Ta", "Ta", "Ta", "Ta", "Ta", "Ta", "Ta", "Ta", "Ta", "Ta", "Ta", "Na", "Na", "Na", "Na", "Na", "Na", "Na", "Na", "Na", "Na", "Na", "Na", "Na"], "cell": [[5.524, 0.0, 0.0], [0.0, 5.524, 0.0], [0.0, 0.0, 46.784082]], "positions": [[1.180027, 1.558469, 46.444987], [1.200118, 1.561859, 7.505233], [1.190781, 1.587929, 15.333842], [3.911025, 1.149059, 7.84344], [3.919111, 1.163372, 15.713452], [1.566259, 4.322043, 46.604436], [1.612975, 4.374941, 7.839017], [1.665857, 4.423657, 15.639971], [4.323882, 3.962141, 8.177223], [4.350688, 3.963441, 16.026491], [0.298426, 0.19845, 1.961386], [0.205669, 0.265751, 9.801535], [0.245608, 0.243716, 17.640002], [2.440649, 2.684819, 1.967258], [2.493783, 2.560251, 9.801535], [2.451472, 2.65301, 17.631395], [1.187644, 1.593363, 4.25963], [1.200118, 1.561859, 12.097837], [1.174319, 1.583369, 19.926592], [3.920888, 1.16887, 3.851617], [3.911025, 1.149059, 11.75963], [3.864244, 1.096001, 19.490332], [1.66416, 4.421583, 4.001891], [1.612975, 4.374941, 11.764054], [1.60361, 4.370721, 19.691623], [4.351169, 3.965855, 3.581946], [4.323882, 3.962141, 11.425847], [4.329219, 3.94108, 19.269688], [5.293118, 5.287727, 5.87997], [5.318331, 5.258249, 13.722149], [3.044642, 2.949341, 5.882116], [3.030217, 2.963749, 13.722149], [3.078896, 2.843536, 21.544576], [-0.016005, 0.111017, -0.001657], [0.0, 0.0, 7.841228], [0.041092, -0.14185, 15.698639], [2.762, 2.762, 7.841228], [2.740578, 2.636037, 15.661528], [0.038336, -0.144814, 3.906887], [0.0, 0.0, 11.761842], [0.136855, 0.020577, 19.615746], [2.73251, 2.637602, 3.935912], [2.762, 2.762, 11.761842], [2.907979, 2.711652, 19.566563], [2.785473, 5.42684, 1.98855], [2.78318, 5.50182, 9.801535], [2.8599, 5.36806, 17.626322], [0.003826, 2.681784, 1.951996], [0.037317, 2.723422, 9.801535], [0.0411, 2.688458, 17.638432], [2.777005, -0.029849, 5.906093], [2.74082, 0.02218, 13.722149], [5.463222, 2.778845, 5.895434], [5.486683, 2.800578, 13.722149], [5.532886, 2.838033, 21.562633], [1.201675, 1.582099, 23.239349], [1.204579, 1.555827, 30.992689], [1.203138, 1.558233, 38.750434], [3.968678, 1.208141, 23.697994], [3.966579, 1.206173, 31.534607], [3.964102, 1.20527, 39.29168], [3.87976, 1.123279, 0.168527], [1.626891, 4.384446, 23.333276], [1.557421, 4.317827, 30.992689], [1.55746, 4.319191, 38.760312], [4.333365, 3.979612, 23.830773], [4.319421, 3.968173, 31.534607], [4.320073, 3.968765, 39.295212], [4.330488, 3.933101, 0.287652], [0.356683, 0.118636, 25.446246], [0.378922, 0.065236, 33.203702], [0.372851, 0.078076, 40.965253], [2.40056, 2.789684, 25.44224], [2.383078, 2.827236, 33.203702], [2.388928, 2.813985, 40.966756], [1.196744, 1.561227, 27.66734], [1.204579, 1.555827, 35.414716], [1.198041, 1.569237, 43.186433], [3.953411, 1.191881, 27.131379], [3.966579, 1.206173, 34.872797], [3.960472, 1.203031, 42.66632], [1.561627, 4.320648, 27.630092], [1.557421, 4.317827, 35.414716], [1.57288, 4.335476, 43.157783], [4.326237, 3.959327, 27.108714], [4.319421, 3.968173, 34.872797], [4.330546, 3.964028, 42.622583], [5.220674, 5.367399, 21.550764], [5.148002, 5.451117, 29.324612], [5.145078, 5.458764, 37.083811], [5.16952, 5.398753, 44.845508], [3.13966, 2.705564, 29.324138], [3.140922, 2.696764, 37.083811], [3.127999, 2.739524, 44.852455], [0.025805, -0.061028, 23.506503], [0.0, 0.0, 31.263648], [-0.000417, 0.003892, 39.024188], [2.766616, 2.721673, 23.503321], [2.762, 2.762, 31.263648], [2.763378, 2.763894, 39.025029], [2.778621, 2.83398, 0.010733], [0.003325, -0.005749, 27.385872], [0.0, 0.0, 35.143756], [3.5e-05, 0.022861, 42.907098], [2.766638, 2.749861, 27.383755], [2.762, 2.762, 35.143756], [2.765883, 2.788815, 42.908535], [2.792998, 5.388008, 25.427861], [2.784828, 5.408183, 33.203702], [2.782509, 5.423768, 40.972196], [5.509871, 2.610785, 25.452324], [5.501172, 2.646183, 33.203702], [5.507861, 2.65854, 40.961901], [2.821464, -0.00139, 21.529519], [2.740944, 0.109199, 29.318053], [2.739172, 0.115817, 37.083811], [2.734469, 0.152123, 44.867083], [0.022375, 2.877529, 29.327267], [0.022828, 2.877817, 37.083811], [0.026655, 2.950562, 44.840867]]}}, "run_times": ["r²SCAN relaxation of a strained layer in the DFT code, 4 runs (20 atoms): 19 to 58 s each on 16 vCPUs (AMD EPYC, Intel Xeon).", "r²SCAN bands and permittivity of a strained layer in the DFT code, 2 runs (20 atoms): 45 to 65 s each on 16 vCPUs (AMD EPYC).", "r²SCAN, HSE06, dielectric-dependent hybrid and spin–orbit levels of a strained layer in the DFT code, 2 runs (20 atoms): 133 to 151 s each on 16 vCPUs (AMD EPYC).", "r²SCAN relaxation of the superlattice (120 atoms): 365 s on 16 vCPUs (Intel Xeon)."]}